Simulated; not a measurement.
{"formula": "Na2Mg2NiH6", "space_group": "Pnma", "property": "electric field gradients and quadrupole couplings", "method": {"name": "r²SCAN", "program": "our DFT code", "known_error": "In our tests on 74 crystals, 83 quadrupole couplings of various elements lay typically 10% from the measured ones, and within 25% four times in five, though small ones can be far off."}, "notes": ["The gradients are for atoms at rest. Vzz is the tensor's principal value of largest size. A coupling is the size of eQVzz/h, for the isotope's tabulated quadrupole moment Q (Stone, IAEA, INDC(NDS)-0833, 2021). A site's number counts its element's sites in the structure's order.", "The gradient at Ni is less sure than the known error says. In our repeats of gradients over 0.3 × 10²¹ V/m² that passed our other checks, our DFT code's and VASP's sizes differed by over a quarter at 17 of 48 sites of Ni and 12 of 44 of Ir, against 4% of all others.", "Our tests had no ²H.", "The remaining notes are on the crystal's structure and ground state.", "The gap in r²SCAN is typically 20 to 30% too narrow, by our tests."], "structure": {"cell": {"a": 11.311, "b": 8.36, "c": 5.345}, "sites": [["Na", "4c", 0.1063, 0.25, 0.0447], ["Na", "4c", 0.3287, 0.25, 0.5648], ["Mg", "8d", 0.1272, 0.5077, 0.5635], ["Ni", "4c", 0.4998, 0.25, 0.9443], ["H", "4c", 0.132, 0.25, 0.4731], ["H", "4c", 0.4088, 0.25, 0.1653], ["H", "8d", 0.0217, 0.6035, 0.2664], ["H", "8d", 0.2234, 0.4843, 0.8711]], "relaxed_in": "r²SCAN", "starting_structure": "a measured one from the Crystallography Open Database"}, "values": {"sites": {"Na1": {"Vzz_1e21_V_per_m2": -1.56, "asymmetry": 0.04, "Vzz_axis": "along c (towards a neighbouring H)", "isotope": "23Na", "quadrupole_coupling_size_MHz": 3.93, "highest_NQR_line_MHz": 1.97}, "Na2": {"Vzz_1e21_V_per_m2": -1.22, "asymmetry": 0.23, "Vzz_axis": "at 29° to the line to its nearest atom, an H", "isotope": "23Na", "quadrupole_coupling_size_MHz": 3.07, "highest_NQR_line_MHz": 1.55}, "Mg": {"Vzz_1e21_V_per_m2": 1.42, "asymmetry": 0.39, "isotope": "25Mg", "quadrupole_coupling_size_MHz": 6.81, "highest_NQR_line_MHz": 1.99}, "Ni": {"Vzz_1e21_V_per_m2": -0.49, "asymmetry": 0.29, "isotope": "61Ni", "quadrupole_coupling_size_MHz": 1.94, "highest_NQR_line_MHz": 0.983}, "H1": {"Vzz_1e21_V_per_m2": 0.87, "asymmetry": 0.18, "isotope": "2H", "quadrupole_coupling_size_MHz": 0.06, "highest_NQR_line_MHz": 0.048}, "H2": {"Vzz_1e21_V_per_m2": 0.84, "asymmetry": 0.43, "isotope": "2H", "quadrupole_coupling_size_MHz": 0.058, "highest_NQR_line_MHz": 0.05}, "H3": {"Vzz_1e21_V_per_m2": 0.68, "asymmetry": 0.1, "isotope": "2H", "quadrupole_coupling_size_MHz": 0.047, "highest_NQR_line_MHz": 0.036}, "H4": {"Vzz_1e21_V_per_m2": 0.53, "asymmetry": 0.04, "isotope": "2H", "quadrupole_coupling_size_MHz": 0.036, "highest_NQR_line_MHz": 0.028}}}, "ground_state": {"method": "r²SCAN", "program": "our DFT code", "energy_above_hull_meV_per_atom": 0, "magnetic_order": "none"}, "run_times": {"this_property": ["Our DFT code, r²SCAN single point with electric field gradients (44 atoms, 90 k-points): 14 s on 16 vCPUs (AMD EPYC)."]}}